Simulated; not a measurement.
{"formula": "Ag2AuSnSe4", "space_group": "I-42m", "property": "orbital make-up of the electronic states", "method": {"name": "r²SCAN+rVV10, with Löwdin's projections of the states", "program": "our DFT code", "known_error": "In our tests on 61 crystals, our DFT code and VASP agreed within 0.05 eV on a centre and 1 point on a share nine times in ten, but another choice of orbitals often changes a share by 10 to 60% of itself, and typically moves a centre by 0.1 eV, or by 0.3 for an early metal's d and 0.7 for a metal's p."}, "notes": ["Our DFT code projects the states on free atoms' orbitals, made orthogonal by Löwdin's method, and our own script averages over energy, so counts and shares are approximate.", "A shell's centre is the mean energy of the middle 80% of its filled states, over all its element's atoms, and its marks are the means around their 10% and 90% points. Its count includes its share of the bonds, so a formally empty shell has one too.", "Energies are from the Fermi level, and states are counted down to −12 eV, or −17 for Sn 5s, Sn 5p and Se 4p. A shell may have gaps between its marks, so its centre is a mean and needn't be a level. Weight in a distant band can pull a mark far out, and the centre too.", "Densities of states are of both spins, and are converged to about 5%, except beside narrow peaks and in dips. Those at the Fermi level are averaged over about 0.1 eV, so beside a steep edge they take in its tail.", "The rest of the states lies in shells that aren't named, such as most elements' outer s, or in no orbital, as between the atoms. Most metals' empty p shells aren't projected on, so their neighbours' counts and shares take in part of that weight.", "These states are calculated without spin–orbit coupling, which would split Au 5d, Se 4p and Sn 5p."], "values": {"filled_shells": {"Ag 4d": {"electrons_per_atom": 9.8, "centre_eV": -3.67, "lower_mark_eV": -4.8, "upper_mark_eV": -1.8}, "Au 5d": {"electrons_per_atom": 9.6, "centre_eV": -3.48, "lower_mark_eV": -4.9, "upper_mark_eV": -1.1}, "Sn 5s": {"electrons_per_atom": 1.3, "centre_eV": -8.13, "lower_mark_eV": -13.9, "upper_mark_eV": -4.3}, "Sn 5p": {"electrons_per_atom": 2.0, "centre_eV": null, "lower_mark_eV": null, "upper_mark_eV": -1.5}, "Se 4p": {"electrons_per_atom": 4.6, "centre_eV": -3.09, "lower_mark_eV": -5.4, "upper_mark_eV": -0.5}}, "states_at_the_fermi_level_per_eV_per_atom": 0.59, "mean_states_per_eV_per_atom_in_ranges_from_the_fermi_level": {"−1.5 to 0 eV": 0.7, "−0.3 to 0 eV": 0.71, "0 to 0.3 eV": 0.36, "0 to 1.5 eV": 0.13}, "shares_at_the_fermi_level_percent": {"Se 4p": 67, "Ag 4d": 15, "Au 5d": 13, "Sn 5p": 1, "the rest": 4}, "states_at_the_fermi_level_per_eV_per_atom_of_its_element": {"Ag 4d": 0.34, "Au 5d": 0.62, "Sn 5s": 0.015, "Sn 5p": 0.052, "Se 4p": 0.79}}, "structure": {"cell": {"a": 5.939, "c": 12.025}, "sites": [["Ag", "4d", 0, 0.5, 0.25], ["Au", "2a", 0, 0, 0], ["Sn", "2b", 0, 0, 0.5], ["Se", "8i", 0.2498, 0.2498, 0.1232]], "relaxed_in": "r²SCAN+rVV10", "starting_structure": "a calculated one from the Alexandria database"}, "ground_state": {"method": "r²SCAN+rVV10", "program": "our DFT code", "energy_above_hull_meV_per_atom": 104, "magnetic_order": "none"}, "notes_on_the_results": {"notes": ["Part of Sn 5p lies far down, among the s bands, which pull its lower mark down to −13.3 eV, and can pull its centre too, which comes out at −5.22 eV, so neither is given as a value.", "Within 1.5 eV of the Fermi level the density of states, per eV and atom and averaged over about 0.1 eV, is highest (1.00) at −0.90 eV. It stays above half of that from −1.28 to +0.08 eV. Unaveraged, it is under 0.002, as in a gap or a very light band, from about +0.49 to +0.74 eV."]}, "run_times": {"this_property": ["Our DFT code, r²SCAN+rVV10 single point with density of states (8 atoms, 7×7×7 k-mesh, 13×13×13 k-mesh for the density of states): 34 s on 16 vCPUs (AMD EPYC)."]}}